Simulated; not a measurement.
{"formula": "Mn2RhGe", "space_group": "F-43m", "property": "Bader charges", "method": {"name": "r²SCAN, with Bader's analysis of the density", "program": "our DFT code", "known_error": "In our tests on over 100 crystals, our DFT code's and VASP's mean charges of an element differed by 0.01 e in the median, and by about 0.3 e at most, in perchlorates, where our DFT code's match a calculation with all the electrons."}, "notes": ["Sites are numbered by element in the order of the structure's list, and are given only where an element's atoms differ by 0.05 e or more.", "A Bader charge is not an oxidation state: in a salt it's usually smaller, and in an alloy it also counts how the atoms share the space.", "Our own script averages the atoms' charges, and gives any maximum of the density on a bond between two like atoms of a non-metal or metalloid to those atoms.", "Electrons between the atoms, as in an electride, count as an atom's unless the density has a maximum there.", "The remaining notes are on the crystal's structure and ground state.", "r²SCAN can give a metal moments that are too large, or that the real one lacks, and can choose the wrong order.", "r²SCAN's large moments on Mn made several metals' volumes over 5% too large in our tests."], "caution": "The crystal's structure or ground state is in some doubt; see the notes after the results.", "values": {"mean_charges_e": {"Mn": 0.59, "Rh": -0.91, "Ge": -0.28}, "charges_of_unlike_sites_e": {"Mn1": 0.55, "Mn2": 0.63}, "mean_basin_volumes_Å3": {"Mn": 11.4, "Rh": 17.6, "Ge": 15.5}}, "structure": {"cell": {"a": 6.07}, "sites": [["Mn", "4a", 0, 0, 0], ["Mn", "4c", 0.25, 0.25, 0.25], ["Rh", "4b", 0.5, 0.5, 0.5], ["Ge", "4d", 0.75, 0.75, 0.75]], "relaxed_in": "r²SCAN", "starting_structure": "a calculated one from the Open Quantum Materials Database"}, "ground_state": {"method": "r²SCAN", "program": "our DFT code", "energy_above_hull_meV_per_atom": 72, "magnetic_order": "ferrimagnetic", "kind_of_order_is_decided_in_this_method": false}, "notes_on_the_results": {"notes": ["The remaining notes are on the crystal's structure and ground state.", "The magnetic order is undecided, since the lowest states are too close to rank with confidence."]}, "run_times": {"this_property": ["Our DFT code, r²SCAN single point with Bader charges (4 atoms, 16×16×16 k-mesh, spin-polarised): 62 s on 4 vCPUs (AMD EPYC)."]}}